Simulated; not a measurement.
{"material": "Ni(111) on PdCoO₂(01−12) (delafossite structure)", "family": "metal films on metallic oxides", "design": {"metal": "Ni(111)", "substrate": "PdCoO2(01-12)"}, "interface": "Ni(111) on PdCoO₂(01−12) (delafossite structure)", "metal_structure": "fcc", "model": "A clean film on a clean face, at 0 K. It is strained to a common cell with at least six of its atoms to a layer, and never to a smaller one or a multiple of that, even where the two lattices match, so it usually meets the face at many different sites. The work of adhesion is the work to part them, or twice the metal's surface energy if that is less. The contact angle follows from it by the Young–Dupré equation.", "method": "r²SCAN+rVV10 with PAW at 450 eV, in the DFT code. The learned potential PET-MAD searched for the face's reconstruction and the film's placing, and DFT relaxed the lowest that it found, with the ceramic's lower half held and the film's outer layers rigid. There is no dipole correction. Each material's crystal and surface energy, and an insulator's band edges, were calculated once beforehand, and aren't among this design's timed runs.", "check_against_measurements": {"summary": "No measurement of wetting was found for these crystals, so the values are unchecked. On insulating oxides and halides, the same method's changes were 0.73 J/m² off, against 0.84 for predicting none.", "properties": {}}, "warnings": ["The pair was screened for reactions by a potential with no spin, which can miss this metal's."], "caution": "Some of these results are doubtful; see the notes after them.", "work_of_adhesion_J_per_m2": 2.56, "work_to_part_J_per_m2": 2.56, "work_to_part_before_sides_relax_J_per_m2": 2.75, "work_to_part_by_PET_MAD_J_per_m2": 2.27, "given_back_as_sides_relax_J_per_m2": {"film": 0.05, "ceramic": 0.14}, "contact_angle_degrees": 88, "metal_surface_energy_J_per_m2": 2.47, "ceramic_surface_energy_mean_of_both_faces_J_per_m2": 1.72, "first_layer_above_highest_ceramic_atom_angstrom": 1.72, "first_layer_to_nearest_ceramic_atom": {"Ni–O": {"least_angstrom": 1.86, "mean_angstrom": 2.54, "film_atoms": 13, "film_atoms_near_the_least": 4, "near_means_within_angstrom": 0.35}, "Ni–Co": {"least_angstrom": 2.39, "mean_angstrom": 2.99, "film_atoms": 13, "film_atoms_near_the_least": 5, "near_means_within_angstrom": 0.35}, "Ni–Pd": {"least_angstrom": 2.53, "mean_angstrom": 3.01, "film_atoms": 13, "film_atoms_near_the_least": 7, "near_means_within_angstrom": 0.35}}, "in_the_top_angstrom_of_a_cell_of_the_bare_face": "2 O, 1 Co and 1 Pd", "area_angstrom2": 69.0, "film_principal_strains": [0.0445, -0.024], "angle_as_laid_between_film_shortest_in_plane_bond_and_face_shortest_repeat_degrees": 11.2, "k_mesh": [4, 3, 1], "crystals": ["PdCoO₂ is indexed in R-3m, with a = 2.814 Å, c = 17.721 Å, as DFT relaxed it. It started from the Materials Project's entry mp-18919, which PET-MAD relaxed first."], "structure_relaxed_by_PET_MAD": {"cell_angstrom": [[2.814, 6.126, 0.0], [-8.441, 6.126, 0.0], [0.0, 0.0, 26.841]], "elements": ["O", "O", "O", "O", "Co", "Co", "Co", "Co", "Pd", "Pd", "Pd", "Pd", "O", "O", "O", "O", "O", "O", "O", "O", "Co", "Co", "Co", "Co", "Pd", "Pd", "Pd", "Pd", "O", "O", "O", "O", "O", "O", "O", "O", "Co", "Co", "Co", "Co", "Pd", "Pd", "Pd", "Pd", "O", "O", "O", "O", "O", "O", "O", "O", "Co", "Co", "Co", "Co", "Pd", "Pd", "Pd", "Pd", "O", "O", "O", "O", "Ni", "Ni", "Ni", "Ni", "Ni", "Ni", "Ni", "Ni", "Ni", "Ni", "Ni", "Ni", "Ni", "Ni", "Ni", "Ni", "Ni", "Ni", "Ni", "Ni", "Ni", "Ni", "Ni", "Ni", "Ni", "Ni", "Ni", "Ni", "Ni", "Ni", "Ni", "Ni", "Ni", "Ni", "Ni", "Ni", "Ni", "Ni", "Ni", "Ni", "Ni", "Ni", "Ni", "Ni", "Ni", "Ni", "Ni", "Ni", "Ni", "Ni", "Ni", "Ni"], "positions_angstrom": [[-5.628, 9.313, 5.5], [-2.814, 9.313, 5.5], [-0.0, 3.186, 5.5], [-2.814, 3.186, 5.5], [-4.221, 10.366, 6.032], [-4.221, 4.24, 6.032], [1.406, 4.24, 6.032], [-1.407, 4.24, 6.032], [-5.628, 7.431, 6.061], [-2.814, 7.431, 6.061], [-0.001, 1.305, 6.061], [-0.001, 7.431, 6.061], [-5.628, 11.585, 6.496], [-5.628, 5.458, 6.496], [-0.0, 5.458, 6.496], [-2.814, 5.458, 6.496], [-4.221, 9.984, 7.834], [-4.221, 3.857, 7.834], [1.407, 3.857, 7.834], [-1.407, 3.857, 7.834], [-5.628, 11.128, 8.335], [-5.628, 5.002, 8.335], [-0.0, 5.002, 8.335], [-2.814, 5.002, 8.335], [-4.221, 8.062, 8.358], [-1.407, 8.062, 8.358], [-7.035, 8.062, 8.358], [-1.407, 1.936, 8.358], [-4.221, 6.143, 8.875], [-1.407, 6.143, 8.875], [-7.034, 6.143, 8.875], [1.407, 6.143, 8.875], [-5.633, 10.651, 10.174], [-5.63, 4.517, 10.172], [0.0, 4.533, 10.177], [-2.81, 4.525, 10.176], [-7.04, 5.658, 10.709], [-4.225, 5.65, 10.708], [1.404, 5.672, 10.716], [-1.404, 5.667, 10.716], [-5.626, 8.72, 10.696], [-2.813, 8.717, 10.709], [0.002, 2.603, 10.693], [-2.816, 2.601, 10.71], [-5.631, 6.79, 11.234], [-2.82, 6.789, 11.25], [0.001, 0.682, 11.225], [-0.003, 6.812, 11.254], [-7.048, 5.172, 12.556], [-4.237, 5.15, 12.548], [1.41, 5.206, 12.564], [-1.396, 5.19, 12.558], [-5.64, 6.307, 13.093], [-2.834, 6.294, 13.091], [0.003, 0.207, 13.107], [0.0, 6.325, 13.135], [-4.213, 9.373, 13.06], [-4.24, 3.233, 13.106], [1.437, 3.274, 13.039], [-1.395, 3.268, 13.054], [-4.239, 7.427, 13.549], [-1.444, 7.4, 13.672], [-7.021, 7.463, 13.548], [-1.38, 1.346, 13.618], [-6.556, 14.149, 15.353], [-7.121, 16.592, 15.394], [-3.427, 11.428, 15.364], [-4.123, 13.74, 15.372], [-4.784, 16.11, 15.398], [-8.19, 12.266, 15.501], [-0.418, 8.653, 15.452], [-1.026, 10.979, 15.321], [-1.668, 13.327, 15.354], [-5.217, 9.57, 15.383], [-5.818, 11.837, 15.437], [-2.047, 6.749, 15.356], [-2.799, 9.17, 15.4], [-6.89, 12.887, 17.406], [-7.554, 15.257, 17.381], [-3.892, 10.076, 17.371], [-4.509, 12.42, 17.379], [-5.198, 14.75, 17.347], [-5.838, 17.106, 17.404], [-0.834, 7.254, 17.398], [-1.497, 9.635, 17.379], [-2.129, 11.979, 17.337], [-2.805, 14.303, 17.356], [-6.277, 10.513, 17.388], [0.243, 11.521, 17.326], [-3.22, 7.736, 17.363], [-7.322, 11.54, 19.34], [-7.971, 13.896, 19.34], [-4.291, 8.712, 19.34], [-4.941, 11.069, 19.34], [-5.59, 13.425, 19.34], [-6.239, 15.781, 19.34], [-1.261, 5.885, 19.34], [-1.91, 8.241, 19.34], [-2.56, 10.597, 19.34], [-3.209, 12.954, 19.34], [-3.858, 15.31, 19.34], [-0.179, 10.126, 19.34], [-0.828, 12.482, 19.34], [-6.6, 14.367, 21.341], [-7.249, 16.724, 21.341], [-3.57, 11.54, 21.341], [-4.219, 13.896, 21.341], [-4.868, 16.252, 21.341], [-8.332, 12.482, 21.341], [-0.54, 8.712, 21.341], [-1.189, 11.069, 21.341], [-1.838, 13.425, 21.341], [-5.301, 9.655, 21.341], [-5.951, 12.011, 21.341], [-2.271, 6.827, 21.341], [-2.92, 9.184, 21.341]]}, "structure_relaxed_by_DFT": {"cell_angstrom": [[2.814, 6.126, 0.0], [-8.441, 6.126, 0.0], [0.0, 0.0, 26.841]], "elements": ["O", "O", "O", "O", "Co", "Co", "Co", "Co", "Pd", "Pd", "Pd", "Pd", "O", "O", "O", "O", "O", "O", "O", "O", "Co", "Co", "Co", "Co", "Pd", "Pd", "Pd", "Pd", "O", "O", "O", "O", "O", "O", "O", "O", "Co", "Co", "Co", "Co", "Pd", "Pd", "Pd", "Pd", "O", "O", "O", "O", "O", "O", "O", "O", "Co", "Co", "Co", "Co", "Pd", "Pd", "Pd", "Pd", "O", "O", "O", "O", "Ni", "Ni", "Ni", "Ni", "Ni", "Ni", "Ni", "Ni", "Ni", "Ni", "Ni", "Ni", "Ni", "Ni", "Ni", "Ni", "Ni", "Ni", "Ni", "Ni", "Ni", "Ni", "Ni", "Ni", "Ni", "Ni", "Ni", "Ni", "Ni", "Ni", "Ni", "Ni", "Ni", "Ni", "Ni", "Ni", "Ni", "Ni", "Ni", "Ni", "Ni", "Ni", "Ni", "Ni", "Ni", "Ni", "Ni", "Ni", "Ni", "Ni", "Ni", "Ni"], "positions_angstrom": [[-5.628, 9.313, 5.5], [-2.814, 9.313, 5.5], [-0.0, 3.186, 5.5], [-2.814, 3.186, 5.5], [-4.221, 10.366, 6.032], [-4.221, 4.24, 6.032], [1.406, 4.24, 6.032], [-1.407, 4.24, 6.032], [-5.628, 7.431, 6.061], [-2.814, 7.431, 6.061], [-0.001, 1.305, 6.061], [-0.001, 7.431, 6.061], [-5.628, 11.585, 6.496], [-5.628, 5.458, 6.496], [-0.0, 5.458, 6.496], [-2.814, 5.458, 6.496], [-4.221, 9.984, 7.834], [-4.221, 3.857, 7.834], [1.407, 3.857, 7.834], [-1.407, 3.857, 7.834], [-5.628, 11.128, 8.335], [-5.628, 5.002, 8.335], [-0.0, 5.002, 8.335], [-2.814, 5.002, 8.335], [-4.221, 8.062, 8.358], [-1.407, 8.062, 8.358], [-7.035, 8.062, 8.358], [-1.407, 1.936, 8.358], [-4.221, 6.143, 8.875], [-1.407, 6.143, 8.875], [-7.034, 6.143, 8.875], [1.407, 6.143, 8.875], [-5.632, 10.647, 10.172], [-5.629, 4.514, 10.171], [-0.0, 4.528, 10.174], [-2.812, 4.522, 10.172], [-7.039, 5.658, 10.702], [-4.224, 5.652, 10.702], [1.404, 5.673, 10.708], [-1.404, 5.668, 10.708], [-5.626, 8.718, 10.685], [-2.811, 8.715, 10.696], [-0.001, 2.6, 10.682], [-2.818, 2.597, 10.688], [-5.63, 6.794, 11.215], [-2.818, 6.797, 11.227], [0.0, 0.682, 11.204], [-0.002, 6.817, 11.222], [-7.045, 5.175, 12.534], [-4.238, 5.152, 12.532], [1.408, 5.204, 12.54], [-1.405, 5.189, 12.538], [-5.64, 6.311, 13.067], [-2.839, 6.296, 13.071], [0.006, 0.207, 13.081], [-0.002, 6.311, 13.119], [-4.219, 9.366, 13.022], [-4.24, 3.223, 13.079], [1.428, 3.267, 12.999], [-1.403, 3.258, 13.016], [-4.244, 7.432, 13.526], [-1.445, 7.404, 13.667], [-7.02, 7.47, 13.513], [-1.375, 1.35, 13.59], [-6.55, 14.174, 15.354], [-7.136, 16.603, 15.38], [-3.454, 11.416, 15.351], [-4.122, 13.742, 15.369], [-4.781, 16.123, 15.389], [-8.193, 12.292, 15.49], [-0.423, 8.651, 15.424], [-1.064, 10.953, 15.306], [-1.67, 13.321, 15.36], [-5.214, 9.568, 15.369], [-5.833, 11.841, 15.429], [-2.063, 6.739, 15.38], [-2.806, 9.156, 15.383], [-6.875, 12.887, 17.395], [-7.546, 15.244, 17.367], [-3.884, 10.06, 17.356], [-4.504, 12.412, 17.371], [-5.181, 14.75, 17.346], [-5.829, 17.103, 17.385], [-0.821, 7.236, 17.391], [-1.49, 9.602, 17.371], [-2.137, 11.955, 17.327], [-2.789, 14.296, 17.347], [-6.27, 10.506, 17.371], [0.243, 11.495, 17.323], [-3.211, 7.713, 17.357], [-7.301, 11.517, 19.344], [-7.95, 13.873, 19.344], [-4.271, 8.689, 19.344], [-4.92, 11.046, 19.344], [-5.57, 13.402, 19.344], [-6.219, 15.758, 19.344], [-1.241, 5.862, 19.344], [-1.89, 8.218, 19.344], [-2.539, 10.574, 19.344], [-3.189, 12.931, 19.344], [-3.838, 15.287, 19.344], [-0.158, 10.103, 19.344], [-0.808, 12.459, 19.344], [-6.58, 14.344, 21.345], [-7.229, 16.701, 21.345], [-3.549, 11.517, 21.345], [-4.199, 13.873, 21.345], [-4.848, 16.229, 21.345], [-8.311, 12.459, 21.345], [-0.519, 8.689, 21.345], [-1.168, 11.046, 21.345], [-1.818, 13.402, 21.345], [-5.281, 9.632, 21.345], [-5.93, 11.988, 21.345], [-2.251, 6.804, 21.345], [-2.9, 9.16, 21.345]]}, "notes_on_the_results": {"known_limit": "There is no Hubbard U, and no spin unless the metal is a magnet, so the oxide's metal ions at the cut face may be poorly described. ", "warnings": ["Some of the ceramic's atoms have moments in the joined cell, so its bare slab was relaxed with spin too, from those moments. That lowered it by 0.07 J/m², with moments that ended at up to 0.05 μB. The work to part allows for this, though only roughly, since the two cells' moments needn't be arranged alike. The ceramic's surface energy doesn't."]}, "run_times": ["search of a film's placings with PET-MAD (116 atoms): 85 s on 16 vCPUs (AMD EPYC).", "r²SCAN+rVV10 relaxation of a slab (116 atoms): 874 s on 60 vCPUs (AMD EPYC).", "r²SCAN+rVV10 relaxation of a slab, 5 runs (52 to 64 atoms): 51 to 789 s each on 16 vCPUs (AMD EPYC)."]}